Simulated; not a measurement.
{"title": "Selective deposition: RuCp₂ [bis(cyclopentadienyl)ruthenium] on a layer of the inhibitor BuPO₃H₂ [butylphosphonic acid] on amorphous SiO₂ with 4.1 OH per nm²", "layer": {"each_molecule_binds_by": "BuPO₃H₂ + OH* → PC₄H₁₀O₃* + H₂O", "molecules_in_the_full_cell": 5, "molecules_per_nm2": 3.4, "note": "The layer is taken as given here, whether or not it would form and last at a process's temperature."}, "notation": "A star marks what is bound to the surface, and an inhibitor's group is written as its formula in square brackets.", "series": [{"series": "Selective deposition: RuCp₂ [bis(cyclopentadienyl)ruthenium] on a layer of BuPO₃H₂ [butylphosphonic acid] on each surface", "what_changes": "the surface"}, {"series": "Selective deposition: each precursor on a layer of BuPO₃H₂ [butylphosphonic acid] on amorphous SiO₂ with 4.1 OH per nm²", "what_changes": "the precursor"}, {"series": "Selective deposition: RuCp₂ [bis(cyclopentadienyl)ruthenium] on a layer of each inhibitor on amorphous SiO₂ with 4.1 OH per nm²", "what_changes": "the inhibitor"}], "method": {"slab": "The slab was cut from a glass that the learned potential PET-MAD-S 1.6 quenched from the melt, and that r²SCAN+rVV10 relaxed to zero stress. Its lower part is held, and the cut bonds there are capped with H or OH. That potential chose which silanols to condense, and annealed the top, and r²SCAN+rVV10 then chose among several forms. Learned potentials proposed the layer's packing. For this record DFT relaxed all but the 34 held atoms of the slab's 181 (Si₂₉P₅C₂₀H₅₇O₇₀), in a periodic cell of 12.05 by 12.04 Å at 91° (1.45 nm²) that is 30 Å high. Those atoms and that height are the full layer's.", "dft": "Plane-wave PAW DFT, with a cutoff of 540 eV (around which the plane waves fade out), the Γ point alone, Gaussian smearing of 0.01 eV and a dipole correction. Each gas is one molecule in a box, at the same cutoff. Structures were converged on r²SCAN+rVV10's own forces, to 0.05 eV/Å, or at worst 0.1, unless a doubt says otherwise, by our optimiser, in which a learned potential only chooses the next point. Each energy is then a single point with a search for lower electronic states, magnetic ones included. The values in HSE06-D3(BJ), optB88-vdW, rev-vdW-DF2 and ωB97M-V are such single points on r²SCAN+rVV10's structures, and not those methods' own minima or saddles.", "search": "The structures were proposed by the potential PET-MAD (PET-MAD-S 1.6, learned from r²SCAN without spin), with D3(BJ) added. For binding, the whole precursor was dropped on the layer from up to 28 starts, and the lowest were briefly annealed with the layer. A reaction's own start counts as bound too, unless the potential's way in to it has a hump that would hinder it. A lower start behind such a hump is noted, or listed as a reaction if it binds by over 1.8 eV. Each search's energies count from the lowest, in DFT, of a few forms of the layer alone, among them any lower one that it had itself made. These reactions were searched, unless a note says otherwise: the sort that is fastest on the clean face and up to two others, at the roomiest places that the layer leaves, and the likeliest of a few sorts of attack on the inhibitor. For each, the precursor was lowered into the layer from up to 28 starts, held with its bonds half made, and annealed. The lowest structures were climbed to saddles, or scanned along those bonds. Where the top was low, the precursor was also drawn back out by stages, to look for a higher point on its way in. DFT then converged the best path's top and its products, but didn't follow the path between them. A saddle has a negative curvature in DFT along the reacting bonds, and may have soft unstable motions besides. Where none was reached, the top is a structure that springs held, without the springs' energy, which can lie above or below the true saddle. Where the way in has a top too, the values are for the one whose free energy at 500 K is estimated to be higher, and each rate takes whichever is higher by its own method and temperature. A second learned potential also annealed some of the best structures, and its structure is used where DFT found that clearly lower. Where that had lowered a saddle much, its products were also relaxed from there, and are given if they're clearly lower. A lower pose or path, or another reaction altogether, may exist.", "states": "All of these are r²SCAN+rVV10's, unless a key names another method. An atom's number is its place in the cell, and a bonded neighbour is any atom within about 1.3 times the sum of the covalent radii, which at a saddle can be a mere contact. Energies count from the surface before the step, with any arriving gas far away. A slab's gap and edges are those of the whole thin slab at its k-points, surface states and underside included, so they aren't the material's own. The dipole is the whole cell's, and is positive where its positive end is on top. The room above a site is the mean distance to the inhibitors' nearest heavy atom from points 1.5, 3 and 4.5 Å above it, each counted up to 6 Å. Positions are those of the precursor and the atoms that hold it, with the vacuum along +z.", "rates": "Rates are by transition-state theory, from each named method's energies on r²SCAN+rVV10's structures, with a value for each temperature. The spread is the range of the methods' logarithms. rev-vdW-DF2 and optB88-vdW are close kin, so their agreement shows little. Gases are ideal, with their translation, rigid rotation, symmetry number and spin. Estimated vibrations come from a rule of ours, which turns a gas's rigid motions into soft vibrations and is fitted to calculated ones, so their prefactors are only typical ones. On 919 calculated states, most of them outside that fit, it misses the free energy's thermal part by 12% on average (about 13-fold in a rate at 280 °C), and by far more with bulky ligands, so it's shifted to match a like calculated state where there is one. For a bulky precursor that is bonded or reacting on an insulator's layer, that shift instead comes from fits of ours to how tightly its structure is held, made on about 4,000 calculated states. With each face left out in turn, they miss those states' thermal part by 5% on average (about threefold in a rate at 250 °C). They're less sure in the most crowded states, and at a top that is no saddle. Every site is taken to cover 0.2 nm², to match the calculated one, to ignore its neighbours and to trap each molecule that strikes it while it's empty. Desorption follows from that by detailed balance. “At once” marks a constant over kT/h, about 10¹³ s⁻¹, where this theory fails and no spread is given. A reaction's rate is how fast an unreacted site is converted for good, if that were its only reaction. A product can fall back until its by-product leaves, or until a further step uses it up, which is assumed to take a second. Only the time that a site spends unreacted is counted, so a rate can exceed that step's. The rate includes the wait for a molecule, so it can't exceed the collisions, and methods that all reach that limit may still differ on the barrier. Tunnelling, other conformers and a weakly bound molecule's free gliding are left out, so the spread isn't the whole error. These are single steps on an ideal face, and not rates of growth."}, "known_errors": ["This method's transition states missed our check against measurements: r²SCAN+rVV10 put 18 of 19, mostly of small molecules on silicon and metals, lower against the gas than experiments do, and was off by 0.38 eV on average (76% of their mean size, or 3.7 decades in a rate at 250 °C), and rev-vdW-DF2 by 0.30 eV (59%). A second check judged r²SCAN+rVV10's mean errors by pass marks that we fixed beforehand. Its measurements are mostly of small molecules, and its desorptions mostly of weakly bound ones, near 200 K. The 55 free-energy barriers to desorption from metals were 22% off, mostly too high, which passes, but is no better than guessing one value for all (rev-vdW-DF2 was 30% off, mostly too low, and misses). Without Au and Ag r²SCAN+rVV10's error is 32%, which would miss. The 31 on bare oxides and graphite were 18% off, which passes (rev-vdW-DF2 was 29% off, and misses). The 20 prefactors of desorption were 1.5 decades off, mostly too high, which only just passes, but is no better than guessing one value for all. The 16 free-energy barriers to a first reaction on metals were 26% off, mostly too low, which misses (rev-vdW-DF2 was 26% off, mostly too low, and misses). The 14 free-energy barriers to a layer's decomposition on metals were 51% off, mostly too high, which misses, and is no better than guessing one value for all (rev-vdW-DF2 was 50% off, and misses). The worst was four times too high, in a perfect layer that left its fragments no free site, and 3 more layers gave no value. The 10 chances that a precursor reacts at a collision were 4.2 decades off, too high in 8, which misses, and is no better than guessing one value for all (rev-vdW-DF2 was 4.0 decades off, too high in 8, and misses). About half of those references are our estimates from the dose that saturates a face, whereas the calculation is for its best site. The 12 chances that H₂ or CH₄ reacts at a collision with a metal were 1.6 decades off, too high in 12, which passes (rev-vdW-DF2 was 1.0 decades off, too high in 10, and passes). The 43 full layers' densities were 27% off, which misses. On metals the outcome was right for 42 of 43 molecules that react on heating, and 18 of 27 that leave whole, which misses. Another 5 of its slowest cases hadn't ended. No rate was checked for a precursor of Mo, Ru or Hf, on a native oxide, or for any precursor on a layer.", "The layer is one packing in a small periodic cell, on an ideal slab, and a missing molecule repeats in every cell. A real layer has a range of gaps, and boundaries and dirt, and can spread aside to make room. A co-reactant can also change it, as by hydrolysing a silane's remaining ligands. So these numbers don't say whether a real film grows. No barrier in a layer has been checked against a measurement.", "Forty cases on layers were searched again, from another seed and with twice the effort. In r²SCAN+rVV10, 76 bound states moved by 0.06 eV on average (5% of the binding), and three were lower by 0.2 to 0.9 eV. 126 reactions' tops moved by 0.15 eV (13% of their mean distance from the gas's level): 12 were lower by 0.2 to 1.3 eV, and 14 higher by 0.2 to 1.0. So the fastest rate at 250 °C moved over a hundredfold on 17 of 75 faces. Both searches share their potentials and their rules for sites, and can miss the same path.", "Outside the rates, energies are electronic ones, extrapolated to no smearing, with no zero-point, thermal or entropy terms and no spin–orbit coupling. They hold for this slab and coverage, and the slab's size wasn't varied for this case.", "These are calculated steps on ideal slabs, and no forecast of whether or where a film grows, even where the methods agree. A rule that we built on such steps called 22 of 50 published cases of selective deposition rightly (44%), where always saying “no selectivity” gets 25.", "The SiO₂ slab isn't in its lowest form. The values here count from the slab as it was prepared, unless they say otherwise."], "doubts": ["This is one patch of 1.5 nm² of one glass, whose sites differ from each other and from other patches'. It has strained small rings, and hollows about 5 Å deep."], "on_the_full_layer": {"the_layer_alone": {"room_above_the_roomiest_site_Å": 3.1, "gap_eV": {"r²SCAN+rVV10": 5.39, "HSE06-D3(BJ)": 6.38}, "band_edges_from_the_vacuum_eV": {"r²SCAN+rVV10": {"highest_filled": -7.12, "lowest_empty": -1.73}, "HSE06-D3(BJ)": {"highest_filled": -7.87, "lowest_empty": -1.49}}, "dipole_e_Å": -0.38}, "binding": {"value": {"quantity": "adsorption energy of the whole precursor, which is negative where it binds", "eV": {"r²SCAN+rVV10": -0.81, "HSE06-D3(BJ)": -0.8, "optB88-vdW": -1.03, "rev-vdW-DF2": -0.73, "ωB97M-V": -0.92}, "agreement": "The slab's 5 methods with dispersion agree on the sign, and span 0.30 eV, or 37% of r²SCAN+rVV10's value."}, "held_by": "no bond or hydrogen bond, going by distances", "shortest_distances_Å": {"its H to an inhibitor's O": 2.37}, "height_of_its_Ru_above_the_undisturbed_layer's_highest_heavy_atom_Å": -0.5, "bader_charge_of_the_bound_molecule_e": 0.02}, "reactions": [{"sort": "exchange of its C₅H₅ with the face's O–H", "equation": "O–H* + RuCp₂ → O–Ru(C₅H₅)* + CpH"}, {"sort": "an attack at the inhibitor's own O–H", "equation": "[C₄H₉O₃P]H* + RuCp₂ → [C₄H₉O₃P]Ru(C₅H₅)* + CpH", "outcome": "DFT converged a saddle, which in the learned potential leads from the whole precursor to the products. On the way in between the inhibitors, the potential found no hump that lay above both its own top of the reaction and a level 1.1 eV under the gas.", "values": [{"quantity": "energy of the saddle, from the layer and the gas apart", "eV": {"r²SCAN+rVV10": 1.81, "HSE06-D3(BJ)": 2.03, "optB88-vdW": 1.55, "rev-vdW-DF2": 1.99, "ωB97M-V": 1.81}, "agreement": "The slab's 5 methods with dispersion agree on the sign, and span 0.48 eV, or 27% of r²SCAN+rVV10's value."}, {"quantity": "barrier, from the bound precursor to the saddle", "eV": {"r²SCAN+rVV10": 2.62, "HSE06-D3(BJ)": 2.83, "optB88-vdW": 2.58, "rev-vdW-DF2": 2.72, "ωB97M-V": 2.73}, "agreement": "The slab's 5 methods with dispersion span 0.25 eV, or 10% of r²SCAN+rVV10's value."}, {"quantity": "reaction energy with all the products on the surface, from the layer and the gas apart", "eV": {"r²SCAN+rVV10": 0.6, "HSE06-D3(BJ)": 0.89, "optB88-vdW": 0.3, "rev-vdW-DF2": 0.79, "ωB97M-V": 0.52}, "agreement": "The slab's 5 methods with dispersion agree on the sign, and span 0.59 eV, or 98% of r²SCAN+rVV10's value."}, {"quantity": "reaction energy with its last product in the gas, from the layer and the gas apart", "eV": {"r²SCAN+rVV10": 1.66, "HSE06-D3(BJ)": 1.78, "optB88-vdW": 1.42, "rev-vdW-DF2": 1.73, "ωB97M-V": 1.54}, "agreement": "The slab's 5 methods with dispersion agree on the sign, and span 0.36 eV, or 22% of r²SCAN+rVV10's value."}], "states": [{"state": "the reaction's top", "energy_eV": 1.81, "lengths_Å": {"H109–C183": 1.54, "Ru182–O152": 2.27, "O152–H109": 1.12, "Ru182–C183": 3.65, "Ru182–C184": 3.04, "Ru182–C185": 2.41, "Ru182–C186": 2.91, "Ru182–C187": 3.61}, "height_of_its_Ru_above_the_undisturbed_layer's_highest_heavy_atom_Å": -2.2, "bonded_neighbours_Å": {"H109": "O152 1.12", "O152": "H109 1.12, P150 1.54, Ru182 2.27", "Ru182": "C196 2.09, C197 2.09, C194 2.11, C195 2.11, C193 2.13, C185 2.41, O99 2.21, O152 2.27", "C183": "H188 1.08, C184 1.41, C187 1.44"}, "bader_charges_e": {"H109": 0.54, "O152": -1.45, "Ru182": 0.85, "C183": -0.22}, "gap_eV": {"r²SCAN+rVV10": 1.95, "HSE06-D3(BJ)": 2.8}, "dipole_e_Å": -0.77}, {"state": "the products on the surface", "energy_eV": 0.6, "lengths_Å": {"H109–C183": 1.1, "Ru182–O152": 2.18, "O152–H109": 2.47, "Ru182–C183": 3.19, "Ru182–C184": 2.26, "Ru182–C185": 2.3, "Ru182–C186": 3.18, "Ru182–C187": 3.59}, "height_of_its_Ru_above_the_undisturbed_layer's_highest_heavy_atom_Å": -2.4, "bonded_neighbours_Å": {"H109": "C183 1.10", "O152": "P150 1.50, Ru182 2.18", "Ru182": "C197 2.13, C195 2.13, C196 2.14, C194 2.14, C193 2.17, C184 2.26, C185 2.30, O152 2.18, O99 2.20", "C183": "H109 1.10, H188 1.10, C187 1.50, C184 1.50"}, "bader_charges_e": {"H109": 0.04, "O152": -1.49, "Ru182": 0.96, "C183": 0.03}, "gap_eV": {"r²SCAN+rVV10": 2.62, "HSE06-D3(BJ)": 3.56}, "dipole_e_Å": -0.35}, {"state": "the surface without what leaves", "energy_eV": 1.66, "lengths_Å": {"Ru182–O152": 2.22}, "height_of_its_Ru_above_the_undisturbed_layer's_highest_heavy_atom_Å": -2.7, "bonded_neighbours_Å": {"O152": "P150 1.50, Ru182 2.22", "Ru182": "C196 2.08, C195 2.09, C197 2.10, C193 2.11, C194 2.11, O99 2.14, O152 2.22"}, "bader_charges_e": {"O152": -1.49, "Ru182": 0.92}, "gap_eV": {"r²SCAN+rVV10": 2.39, "HSE06-D3(BJ)": 3.4}, "dipole_e_Å": -0.62}], "positions_Å": {"the reaction's top": "H109 13.11 4.56 18.31; P150 11.02 5.17 17.45; O152 12.03 4.30 18.22; Ru182 11.80 2.69 19.80; C183 14.57 4.80 18.73; C184 14.59 3.39 18.81; C185 14.17 3.01 20.10; C186 14.03 4.22 20.87; C187 14.27 5.30 20.05; H188 14.95 5.37 17.89; H189 14.79 2.72 17.99; H190 14.32 2.02 20.52; H191 13.77 4.27 21.92; H192 14.18 6.34 20.34; C193 9.87 1.90 20.24; C194 9.99 3.23 20.74; C195 11.07 3.29 21.69; C196 11.64 1.97 21.76; C197 10.91 1.12 20.86; H198 9.14 1.55 19.52; H199 9.39 4.07 20.44; H200 11.37 4.16 22.25; H201 12.49 1.68 22.36; H202 11.11 0.08 20.68"}}], "rates": {"celsius": [150, 250, 350], "gas_pressure_Pa": 10, "log10_collisions_with_a_site_per_second": [4.2, 4.2, 4.1], "the_whole_molecule": {"vibrations": "estimated", "entropy_of_adsorption_J_per_mol_K_at_250_C_and_1_bar": -160, "desorption": {"log10_prefactor_per_second_at_250_C": 16.3, "arrhenius_activation_energy_eV_at_250_C": {"r²SCAN+rVV10": 0.7, "rev-vdW-DF2": 0.62, "optB88-vdW": 0.92, "HSE06-D3(BJ)": 0.69, "ωB97M-V": 0.8}, "log10_rate_constant_per_second": {"r²SCAN+rVV10": [8.0, 9.6, 10.7], "rev-vdW-DF2": [8.9, 10.3, 11.3], "optB88-vdW": [5.4, 7.5, 8.9], "HSE06-D3(BJ)": [8.1, 9.7, 10.7], "ωB97M-V": [6.7, 8.6, 9.8], "spread": [3.5, 2.8, 2.4]}}, "log10_share_of_sites_taken_if_it_did_not_react": {"r²SCAN+rVV10": [-3.8, -5.4, -6.5], "rev-vdW-DF2": [-4.7, -6.2, -7.1], "optB88-vdW": [-1.2, -3.3, -4.7], "HSE06-D3(BJ)": [-3.9, -5.5, -6.6], "ωB97M-V": [-2.5, -4.4, -5.6], "spread": [3.5, 2.9, 2.4]}}, "reactions": [{"equation": "O–H* + RuCp₂ → O–Ru(C₅H₅)* + CpH"}, {"equation": "[C₄H₉O₃P]H* + RuCp₂ → [C₄H₉O₃P]Ru(C₅H₅)* + CpH, where the inhibitor's group is in square brackets", "vibrations": "estimated", "over_its_transition_state_from_the_bound_molecule": {"log10_prefactor_per_second_at_250_C": 11.5, "arrhenius_activation_energy_eV_at_250_C": {"r²SCAN+rVV10": 2.57, "rev-vdW-DF2": 2.67, "optB88-vdW": 2.53, "HSE06-D3(BJ)": 2.78, "ωB97M-V": 2.68}, "log10_rate_constant_per_second": {"r²SCAN+rVV10": [-19.2, -13.3, -9.3], "rev-vdW-DF2": [-20.3, -14.3, -10.1], "optB88-vdW": [-18.6, -12.9, -9.0], "HSE06-D3(BJ)": [-21.6, -15.3, -11.0], "ωB97M-V": [-20.4, -14.3, -10.2], "spread": [3.0, 2.4, 2.0]}}, "log10_reverse_rate_constant_per_second": {"r²SCAN+rVV10": [-0.5, 2.1, 3.8], "rev-vdW-DF2": [-0.3, 2.2, 4.0], "optB88-vdW": [-0.9, 1.7, 3.5], "HSE06-D3(BJ)": [0.5, 2.9, 4.5], "ωB97M-V": [-1.4, 1.4, 3.2], "spread": [1.9, 1.5, 1.3]}, "desorption_of_its_by_product": {"log10_prefactor_per_second_at_250_C": 18.0, "arrhenius_activation_energy_eV_at_250_C": {"r²SCAN+rVV10": 0.99, "rev-vdW-DF2": 0.86, "optB88-vdW": 1.04, "HSE06-D3(BJ)": 0.8, "ωB97M-V": 0.94}, "log10_rate_constant_per_second": {"r²SCAN+rVV10": [6.2, 8.5, 10.0], "rev-vdW-DF2": [7.7, 9.7, 11.0], "optB88-vdW": [5.6, 8.0, 9.6], "HSE06-D3(BJ)": [8.4, 10.2, 11.5], "ωB97M-V": [6.7, 8.9, 10.4], "spread": [2.8, 2.2, 1.9]}}, "log10_chance_that_a_colliding_molecule_reacts_before_it_leaves": {"r²SCAN+rVV10": [-27.1, -22.9, -20.0], "rev-vdW-DF2": [-29.2, -24.6, -21.4], "optB88-vdW": [-24.0, -20.3, -17.8], "HSE06-D3(BJ)": [-29.7, -25.0, -21.7], "ωB97M-V": [-27.1, -22.9, -20.0], "spread": [5.7, 4.7, 3.9]}, "log10_rate_per_site_per_second_if_it_were_the_only_reaction": {"r²SCAN+rVV10": [-22.9, -18.7, -15.8], "rev-vdW-DF2": [-25.0, -20.4, -17.3], "optB88-vdW": [-19.8, -16.2, -13.7], "HSE06-D3(BJ)": [-25.4, -20.8, -17.6], "ωB97M-V": [-22.9, -18.7, -15.8], "spread": [5.6, 4.6, 3.9]}}]}}, "on_the_layer_with_one_molecule_missing": {"the_layer_alone": {"room_above_the_roomiest_site_Å": 3.3, "gap_eV": {"r²SCAN+rVV10": 5.56, "HSE06-D3(BJ)": 6.59}, "band_edges_from_the_vacuum_eV": {"r²SCAN+rVV10": {"highest_filled": -7.27, "lowest_empty": -1.71}, "HSE06-D3(BJ)": {"highest_filled": -8.05, "lowest_empty": -1.47}}, "dipole_e_Å": -0.33}, "binding": {"value": {"quantity": "adsorption energy of the whole precursor, which is negative where it binds", "eV": {"r²SCAN+rVV10": -0.91, "HSE06-D3(BJ)": -0.98, "optB88-vdW": -1.27, "rev-vdW-DF2": -0.86, "ωB97M-V": -1.05}, "agreement": "The slab's 5 methods with dispersion agree on the sign, and span 0.41 eV, or 45% of r²SCAN+rVV10's value."}, "held_by": "no bond or hydrogen bond, going by distances", "shortest_distances_Å": {"its H to an inhibitor's O": 2.22}, "height_of_its_Ru_above_the_undisturbed_layer's_highest_heavy_atom_Å": -2.0, "bader_charge_of_the_bound_molecule_e": 0.02}, "reactions": [{"sort": "exchange of its C₅H₅ with the face's O–H", "equation": "O–H* + RuCp₂ → O–Ru(C₅H₅)* + CpH", "outcome": "DFT converged a saddle. On the way in between the inhibitors, the potential found no hump that lay above both its own top of the reaction and a level 1.1 eV under the gas.", "doubts": ["Some of these results are doubtful; see the notes after them."], "values": [{"quantity": "energy of the saddle, from the layer and the gas apart", "eV": {"r²SCAN+rVV10": 1.41, "HSE06-D3(BJ)": 1.59, "optB88-vdW": 0.97, "rev-vdW-DF2": 1.5, "ωB97M-V": 1.46}, "agreement": "The slab's 5 methods with dispersion agree on the sign, and span 0.62 eV, or 44% of r²SCAN+rVV10's value."}, {"quantity": "barrier, from the bound precursor to the saddle", "eV": {"r²SCAN+rVV10": 2.31, "HSE06-D3(BJ)": 2.57, "optB88-vdW": 2.23, "rev-vdW-DF2": 2.37, "ωB97M-V": 2.51}, "agreement": "The slab's 5 methods with dispersion span 0.34 eV, or 15% of r²SCAN+rVV10's value."}, {"quantity": "that top less the same reaction's on the clean face, each from its own reactants apart, in its own cell and at its own best site, which needn't be the same one", "eV": {"r²SCAN+rVV10": 0.83, "HSE06-D3(BJ)": 0.82, "optB88-vdW": 0.72, "rev-vdW-DF2": 0.86, "ωB97M-V": 0.65}, "agreement": "The slab's 5 methods with dispersion agree on the sign, and span 0.21 eV, or 25% of r²SCAN+rVV10's value."}, {"quantity": "reaction energy with all the products on the surface, from the layer and the gas apart", "eV": {"r²SCAN+rVV10": 0.7, "HSE06-D3(BJ)": 0.95, "optB88-vdW": 0.31, "rev-vdW-DF2": 0.88, "ωB97M-V": 0.72}, "agreement": "The slab's 5 methods with dispersion agree on the sign, and span 0.64 eV, or 91% of r²SCAN+rVV10's value."}, {"quantity": "reaction energy with its last product in the gas, from the layer and the gas apart", "eV": {"r²SCAN+rVV10": 2.03, "HSE06-D3(BJ)": 2.09, "optB88-vdW": 1.64, "rev-vdW-DF2": 2.04, "ωB97M-V": 1.94}, "agreement": "The slab's 5 methods with dispersion agree on the sign, and span 0.45 eV, or 22% of r²SCAN+rVV10's value."}], "states": [{"state": "the reaction's top", "energy_eV": 1.41, "lengths_Å": {"H91–C177": 1.14, "Ru166–O90": 2.98, "O90–H91": 1.65, "Ru166–C177": 2.42, "Ru166–C178": 2.22, "Ru166–C179": 2.18, "Ru166–C180": 2.18, "Ru166–C181": 2.21}, "height_of_its_Ru_above_the_undisturbed_layer's_highest_heavy_atom_Å": -4.2, "bonded_neighbours_Å": {"O90": "Si69 1.55", "H91": "C177 1.14", "Ru166": "10 C at 2.12 to 2.42", "C177": "H182 1.10, H91 1.14, C181 1.49, C178 1.49, Ru166 2.42"}, "bader_charges_e": {"O90": -1.56, "H91": 0.27, "Ru166": 0.79, "C177": -0.11}, "gap_eV": {"r²SCAN+rVV10": 2.28, "HSE06-D3(BJ)": 3.38}, "dipole_e_Å": 0.47}, {"state": "the products on the surface", "energy_eV": 0.7, "lengths_Å": {"H91–C177": 1.09, "Ru166–O90": 2.19, "O90–H91": 2.12, "Ru166–C177": 2.73, "Ru166–C178": 2.23, "Ru166–C179": 2.14, "Ru166–C180": 2.15, "Ru166–C181": 2.23}, "height_of_its_Ru_above_the_undisturbed_layer's_highest_heavy_atom_Å": -4.8, "bonded_neighbours_Å": {"O90": "Si69 1.57, Ru166 2.19", "H91": "C177 1.09", "Ru166": "9 C at 2.14 to 2.23, O90 2.19", "C177": "H91 1.09, H182 1.10, C181 1.51, C178 1.51"}, "bader_charges_e": {"O90": -1.5, "H91": 0.08, "Ru166": 0.91, "C177": 0.07}, "gap_eV": {"r²SCAN+rVV10": 2.76, "HSE06-D3(BJ)": 3.93}, "dipole_e_Å": 0.19}, {"state": "the surface without what leaves", "energy_eV": 2.03, "lengths_Å": {"Ru166–O90": 2.05}, "height_of_its_Ru_above_the_undisturbed_layer's_highest_heavy_atom_Å": -5.1, "other_changes_among_the_surface's_own_bonds": "H147–O154 formed", "bonded_neighbours_Å": {"O90": "Si69 1.57, Ru166 2.05", "Ru166": "O90 2.05, O100 2.26, C167 2.07, C171 2.08, C170 2.08, C169 2.10, C168 2.13"}, "bader_charges_e": {"O90": -1.5, "Ru166": 0.9}, "gap_eV": {"r²SCAN+rVV10": 2.0, "HSE06-D3(BJ)": 3.39}, "dipole_e_Å": 0.08}], "notes_on_the_results": {"doubts": ["Its saddle wasn't followed down to the reactants and the products."]}}, {"sort": "an attack at the inhibitor's own O–H", "equation": "[C₄H₉O₃P]H* + RuCp₂ → [C₄H₉O₃P]Ru(C₅H₅)* + CpH", "outcome": "DFT converged a saddle, which in the learned potential leads from the whole precursor to the products. On the way in between the inhibitors, the potential found no hump that lay above both its own top of the reaction and a level 1.1 eV under the gas.", "values": [{"quantity": "energy of the saddle, from the layer and the gas apart", "eV": {"r²SCAN+rVV10": 1.26, "HSE06-D3(BJ)": 1.43, "optB88-vdW": 0.8, "rev-vdW-DF2": 1.34, "ωB97M-V": 1.41}, "agreement": "The slab's 5 methods with dispersion agree on the sign, and span 0.63 eV, or 50% of r²SCAN+rVV10's value."}, {"quantity": "barrier, from the bound precursor to the saddle", "eV": {"r²SCAN+rVV10": 2.17, "HSE06-D3(BJ)": 2.41, "optB88-vdW": 2.07, "rev-vdW-DF2": 2.21, "ωB97M-V": 2.47}, "agreement": "The slab's 5 methods with dispersion span 0.40 eV, or 18% of r²SCAN+rVV10's value."}, {"quantity": "reaction energy with all the products on the surface, from the layer and the gas apart", "eV": {"r²SCAN+rVV10": 0.06, "HSE06-D3(BJ)": 0.31, "optB88-vdW": -0.42, "rev-vdW-DF2": 0.15, "ωB97M-V": 0.16}, "agreement": "The slab's 5 methods with dispersion disagree on the sign, and span 0.73 eV, about a value near zero."}, {"quantity": "reaction energy with its last product in the gas, from the layer and the gas apart", "eV": {"r²SCAN+rVV10": 1.72, "HSE06-D3(BJ)": 1.77, "optB88-vdW": 1.37, "rev-vdW-DF2": 1.73, "ωB97M-V": 1.66}, "agreement": "The slab's 5 methods with dispersion agree on the sign, and span 0.40 eV, or 23% of r²SCAN+rVV10's value."}], "states": [{"state": "the reaction's top", "energy_eV": 1.26, "lengths_Å": {"H165–C167": 1.42, "Ru166–O155": 2.2, "O155–H165": 1.19, "Ru166–C167": 3.15, "Ru166–C168": 2.87, "Ru166–C169": 2.3, "Ru166–C170": 2.28, "Ru166–C171": 2.84}, "height_of_its_Ru_above_the_undisturbed_layer's_highest_heavy_atom_Å": -3.6, "bonded_neighbours_Å": {"O155": "H165 1.19, P152 1.56, Ru166 2.20", "H165": "O155 1.19", "Ru166": "C181 2.10, C180 2.10, C177 2.11, C179 2.15, C178 2.15, C170 2.28, C169 2.30, O155 2.20", "C167": "H172 1.08, C168 1.43, C171 1.43"}, "bader_charges_e": {"O155": -1.44, "H165": 0.49, "Ru166": 0.77, "C167": -0.18}, "gap_eV": {"r²SCAN+rVV10": 2.46, "HSE06-D3(BJ)": 3.5}, "dipole_e_Å": -0.18}, {"state": "the products on the surface", "energy_eV": 0.06, "lengths_Å": {"H165–C167": 1.09, "Ru166–O155": 2.13, "O155–H165": 2.16, "Ru166–C167": 2.75, "Ru166–C168": 2.25, "Ru166–C169": 2.16, "Ru166–C170": 2.17, "Ru166–C171": 2.28}, "height_of_its_Ru_above_the_undisturbed_layer's_highest_heavy_atom_Å": -3.6, "bonded_neighbours_Å": {"O155": "P152 1.50, Ru166 2.13", "H165": "C167 1.09", "Ru166": "O155 2.13, 9 C at 2.16 to 2.28", "C167": "H165 1.09, H172 1.10, C168 1.51, C171 1.51"}, "bader_charges_e": {"O155": -1.48, "H165": 0.06, "Ru166": 0.9, "C167": 0.07}, "gap_eV": {"r²SCAN+rVV10": 2.93, "HSE06-D3(BJ)": 4.1}, "dipole_e_Å": -0.02}, {"state": "the surface without what leaves", "energy_eV": 1.72, "lengths_Å": {"Ru166–O155": 2.1}, "height_of_its_Ru_above_the_undisturbed_layer's_highest_heavy_atom_Å": -3.6, "bonded_neighbours_Å": {"O155": "P152 1.52, Ru166 2.10", "Ru166": "C180 2.08, C179 2.09, C177 2.10, C181 2.11, C178 2.13, O155 2.10, O154 2.16"}, "bader_charges_e": {"O155": -1.45, "Ru166": 0.84}, "gap_eV": {"r²SCAN+rVV10": 2.54, "HSE06-D3(BJ)": 3.89}, "dipole_e_Å": -0.13}], "positions_Å": {"the reaction's top": "P152 7.46 2.62 17.85; O155 6.09 2.01 18.26; H165 5.01 2.42 17.98; Ru166 5.47 -0.05 18.72; C167 3.60 2.35 17.91; C168 3.37 1.83 19.22; C169 3.27 0.44 19.16; C170 3.40 0.05 17.78; C171 3.58 1.22 17.03; H172 3.44 3.36 17.58; H173 3.32 2.42 20.13; H174 2.97 -0.20 19.98; H175 3.23 -0.94 17.38; H176 3.73 1.26 15.96; C177 6.14 -1.21 20.35; C178 7.29 -0.79 19.61; C179 7.17 -1.29 18.27; C180 5.94 -2.02 18.19; C181 5.31 -2.00 19.48; H182 5.93 -0.98 21.38; H183 8.08 -0.16 19.97; H184 7.87 -1.13 17.47; H185 5.55 -2.49 17.30; H186 4.37 -2.47 19.74"}}], "rates": {"celsius": [150, 250, 350], "gas_pressure_Pa": 10, "log10_collisions_with_a_site_per_second": [4.2, 4.2, 4.1], "the_whole_molecule": {"vibrations": "estimated", "entropy_of_adsorption_J_per_mol_K_at_250_C_and_1_bar": -160, "desorption": {"log10_prefactor_per_second_at_250_C": 16.3, "arrhenius_activation_energy_eV_at_250_C": {"r²SCAN+rVV10": 0.79, "rev-vdW-DF2": 0.75, "optB88-vdW": 1.15, "HSE06-D3(BJ)": 0.86, "ωB97M-V": 0.94}, "log10_rate_constant_per_second": {"r²SCAN+rVV10": [6.8, 8.7, 9.9], "rev-vdW-DF2": [7.3, 9.1, 10.2], "optB88-vdW": [2.5, 5.2, 7.0], "HSE06-D3(BJ)": [6.0, 8.0, 9.3], "ωB97M-V": [5.1, 7.2, 8.7], "spread": [4.8, 3.9, 3.2]}}, "log10_share_of_sites_taken_if_it_did_not_react": {"r²SCAN+rVV10": [-2.6, -4.5, -5.7], "rev-vdW-DF2": [-3.1, -4.9, -6.1], "optB88-vdW": [0.0, -1.0, -2.8], "HSE06-D3(BJ)": [-1.8, -3.8, -5.1], "ωB97M-V": [-0.9, -3.1, -4.5], "spread": [3.1, 3.9, 3.3]}}, "reactions": [{"equation": "O–H* + RuCp₂ → O–Ru(C₅H₅)* + CpH", "vibrations": "estimated", "over_its_transition_state_from_the_bound_molecule": {"log10_prefactor_per_second_at_250_C": 11.0, "log10_rate_constant_per_second": {"r²SCAN+rVV10": [-16.1, -10.9, -7.4], "rev-vdW-DF2": [-16.8, -11.5, -7.9], "optB88-vdW": [-15.1, -10.2, -6.8], "HSE06-D3(BJ)": [-19.2, -13.4, -9.5], "ωB97M-V": [-18.5, -12.8, -9.0], "spread": [4.1, 3.2, 2.7]}}, "log10_rate_per_site_per_second_if_it_were_the_only_reaction": {"r²SCAN+rVV10": [-19.1, -15.5, -13.2], "rev-vdW-DF2": [-19.9, -16.3, -13.9], "optB88-vdW": [-16.0, -11.3, -9.6], "HSE06-D3(BJ)": [-21.0, -17.2, -14.7], "ωB97M-V": [-19.4, -15.9, -13.5], "spread": [5.0, 5.9, 5.1]}}, {"equation": "[C₄H₉O₃P]H* + RuCp₂ → [C₄H₉O₃P]Ru(C₅H₅)* + CpH, where the inhibitor's group is in square brackets", "vibrations": "estimated", "over_its_transition_state_from_the_bound_molecule": {"log10_prefactor_per_second_at_250_C": 12.1, "arrhenius_activation_energy_eV_at_250_C": {"r²SCAN+rVV10": 2.03, "rev-vdW-DF2": 2.07, "optB88-vdW": 1.93, "HSE06-D3(BJ)": 2.27, "ωB97M-V": 2.32}, "log10_rate_constant_per_second": {"r²SCAN+rVV10": [-12.1, -7.4, -4.3], "rev-vdW-DF2": [-12.5, -7.8, -4.6], "optB88-vdW": [-10.8, -6.4, -3.5], "HSE06-D3(BJ)": [-14.9, -9.7, -6.2], "ωB97M-V": [-15.6, -10.3, -6.7], "spread": [4.8, 3.9, 3.2]}}, "log10_reverse_rate_constant_per_second": {"r²SCAN+rVV10": [0.0, 2.6, 4.4], "rev-vdW-DF2": [0.1, 2.7, 4.5], "optB88-vdW": [-0.2, 2.5, 4.3], "HSE06-D3(BJ)": [1.0, 3.4, 5.1], "ωB97M-V": [-0.5, 2.2, 4.1], "spread": [1.5, 1.2, 1.0]}, "desorption_of_its_by_product": {"log10_prefactor_per_second_at_250_C": 18.2, "arrhenius_activation_energy_eV_at_250_C": {"r²SCAN+rVV10": 1.62, "rev-vdW-DF2": 1.55, "optB88-vdW": 1.75, "HSE06-D3(BJ)": 1.43, "ωB97M-V": 1.46}, "log10_rate_constant_per_second": {"r²SCAN+rVV10": [-1.2, 2.6, 5.1], "rev-vdW-DF2": [-0.3, 3.3, 5.6], "optB88-vdW": [-2.7, 1.3, 4.0], "HSE06-D3(BJ)": [1.2, 4.4, 6.6], "ωB97M-V": [0.8, 4.1, 6.4], "spread": [3.9, 3.1, 2.6]}}, "log10_chance_that_a_colliding_molecule_reacts_before_it_leaves": {"r²SCAN+rVV10": [-19.2, -16.4, -14.3], "rev-vdW-DF2": [-20.1, -17.0, -14.8], "optB88-vdW": [-13.6, -12.8, -10.9], "HSE06-D3(BJ)": [-21.1, -17.8, -15.5], "ωB97M-V": [-20.7, -17.5, -15.4], "spread": [7.5, 5.0, 4.6]}, "log10_rate_per_site_per_second_if_it_were_the_only_reaction": {"r²SCAN+rVV10": [-15.0, -12.3, -10.1], "rev-vdW-DF2": [-15.9, -12.8, -10.7], "optB88-vdW": [-11.1, -8.6, -6.7], "HSE06-D3(BJ)": [-16.9, -13.6, -11.4], "ωB97M-V": [-16.5, -13.4, -11.2], "spread": [5.8, 5.0, 4.7]}}]}}, "run_times": ["annealing of the layer with the learned potential PET-MAD and D3(BJ), 2 runs (165 to 181 atoms): 1,184 to 2,043 s each on 16 vCPUs (AMD EPYC).", "search for the precursor's poses on the layer with the learned potential PET-MAD and D3(BJ), 2 runs (186 to 202 atoms): 1,064 to 1,223 s each on 16 vCPUs (AMD EPYC).", "search for the precursor's reaction in the layer with the learned potential PET-MAD and D3(BJ), 4 runs (186 to 202 atoms): 2,995 to 6,196 s each on 16 vCPUs (AMD EPYC).", "r²SCAN+rVV10 relaxation of a molecule in the DFT code, with the learned potential PET-MAD choosing the steps, 2 runs (11 to 21 atoms): 28 to 29 s each on 8 vCPUs (AMD EPYC).", "r²SCAN+rVV10 single point of a molecule in the DFT code, with a search for lower electronic states, 2 runs (11 to 21 atoms): 53 to 63 s each on 8 vCPUs (AMD EPYC).", "r²SCAN+rVV10 relaxation, with the learned potential PET-MAD choosing the steps, 26 runs (165 to 202 atoms): 26 to 445 s each on 16 vCPUs (AMD EPYC, Intel Xeon).", "anneals by molecular dynamics, and relaxations with a learned potential, and not DFT, 5 runs (186 to 202 atoms): 140 to 198 s each on one shared H100.", "r²SCAN+rVV10 single point, with a search for lower electronic states, 14 runs (165 to 202 atoms): 91 to 430 s each on 16 vCPUs (AMD EPYC, Intel Xeon).", "r²SCAN+rVV10 held relaxation, with the learned potential PET-MAD choosing the steps (202 atoms): 139 s on 16 vCPUs (AMD EPYC).", "r²SCAN+rVV10 search for a saddle in the DFT code, with the learned potential PET-MAD choosing the steps, 6 runs (186 to 202 atoms): 121 to 907 s each on 16 vCPUs (AMD EPYC, Intel Xeon).", "rev-vdW-DF2 single point, with a search for lower electronic states, 2 runs (165 to 181 atoms): 57 to 63 s each on 16 vCPUs (AMD EPYC).", "optB88-vdW single point, with a search for lower electronic states, 2 runs (165 to 181 atoms): 60 to 93 s each on 16 vCPUs (AMD EPYC).", "HSE06-D3(BJ) single point, with a search for lower electronic states, 2 runs (165 to 181 atoms): 17 to 20 s each on one H200.", "ωB97M-V single point, with a search for lower electronic states, 2 runs (165 to 181 atoms): 29 s each on one H200.", "rev-vdW-DF2 single point of a molecule in the DFT code, with a search for lower electronic states, 2 runs (11 to 21 atoms): 24 s each on 8 vCPUs (AMD EPYC).", "optB88-vdW single point of a molecule in the DFT code, with a search for lower electronic states, 2 runs (11 to 21 atoms): 17 to 28 s each on 8 vCPUs (AMD EPYC).", "HSE06-D3(BJ) single point of a molecule in the DFT code, with a search for lower electronic states (21 atoms): 12 s on one H200.", "ωB97M-V single point of a molecule in the DFT code, with a search for lower electronic states (21 atoms): 16 s on one H200.", "HSE06-D3(BJ) single point of a molecule in the DFT code, with a search for lower electronic states (11 atoms): 21 s on 8 vCPUs (AMD EPYC).", "ωB97M-V single point of a molecule in the DFT code, with a search for lower electronic states (11 atoms): 65 s on 8 vCPUs (AMD EPYC).", "rev-vdW-DF2 single points on 5 structures in the DFT code, with a search for lower electronic states (202 atoms): 279 s on 16 vCPUs (AMD EPYC).", "optB88-vdW single points on 5 structures in the DFT code, with a search for lower electronic states (202 atoms): 245 s on 16 vCPUs (AMD EPYC).", "HSE06-D3(BJ) single points on 5 structures in the DFT code, with a search for lower electronic states (202 atoms): 1,683 s on 16 vCPUs (AMD EPYC).", "a run of the DFT code that needed more memory, 2 runs (186 to 202 atoms): 1,259 to 4,768 s each on 16 vCPUs (AMD EPYC, Intel Xeon).", "ωB97M-V single points on 5 structures in the DFT code, with a search for lower electronic states (202 atoms): 4,720 s on 32 vCPUs (Intel Xeon).", "rev-vdW-DF2 single points on 7 structures in the DFT code, with a search for lower electronic states (186 atoms): 402 s on 16 vCPUs (AMD EPYC).", "optB88-vdW single points on 7 structures in the DFT code, with a search for lower electronic states (186 atoms): 581 s on 16 vCPUs (AMD EPYC).", "HSE06-D3(BJ) single points on 7 structures in the DFT code, with a search for lower electronic states (186 atoms): 2,805 s on 16 vCPUs (AMD EPYC).", "ωB97M-V single points on 7 structures in the DFT code, with a search for lower electronic states (186 atoms): 5,315 s on 32 vCPUs (AMD EPYC)."]}